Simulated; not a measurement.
{"formula": "C24H38N2O4", "space_group": "P-1", "property": "spin–orbit splittings at the band edges", "method": {"name": "r²SCAN with spin–orbit coupling", "program": "dft", "known_error": "In our tests on 11 semiconductors with no atom heavier than tellurium, r²SCAN's split-off energies were typically 5% under the measured ones (in Carrier and Wei, arXiv:cond-mat/0403409), while its gaps are usually too narrow, and its spin splittings have had only one test against measurement (Sakano et al., arXiv:1205.3005)."}, "notes": ["The bands, and so the gap, were made self-consistent with spin–orbit coupling, with no atom moved.", "The crystal has an inversion, which with time reversal keeps every level twofold, so no band's spins are split.", "The remaining notes are on the crystal's structure and ground state.", "In a crystal of molecules, the gap in r²SCAN+rVV10 was typically 35 to 45% narrower than by G₀W₀ in our tests."], "values": {"r²SCAN_gap_without_the_coupling_eV": 3.19, "r²SCAN_gap_with_the_coupling_eV": 3.19, "valence_top_at": "Γ", "conduction_bottom_at": "Γ", "valence_spin_splitting_meV": 0, "valence_spin_splitting_coefficient_α_eV_Å": 0, "conduction_spin_splitting_meV": 0, "conduction_spin_splitting_coefficient_α_eV_Å": 0}, "structure": {"cell": {"a": 7.524, "b": 8.455, "c": 9.784, "alpha": 68.99, "beta": 85.61, "gamma": 74.7}, "sites": [["C", "2i", 0.0239, 0.0616, 0.4341], ["C", "2i", 0.0892, 0.879, 0.6919], ["C", "2i", 0.1836, 0.1197, 0.4344], ["C", "2i", 0.1733, 0.4463, 0.6883], ["C", "2i", 0.1654, 0.2969, 0.9612], ["C", "2i", 0.2417, 0.9405, 0.6904], ["C", "2i", 0.2306, 0.7836, 0.252], ["C", "2i", 0.2877, 0.0633, 0.5598], ["C", "2i", 0.2679, 0.3989, 0.8345], ["C", "2i", 0.3605, 0.8781, 0.8259], ["C", "2i", 0.3999, 0.4683, 0.3006], ["C", "2i", 0.4161, 0.6493, 0.2837], ["H", "2i", 0.0545, 0.7854, 0.7925], ["H", "2i", 0.0294, 0.5149, 0.6928], ["H", "2i", 0.0246, 0.3745, 0.9631], ["H", "2i", 0.1397, 0.75, 0.3445], ["H", "2i", 0.1764, 0.3287, 0.6646], ["H", "2i", 0.158, 0.1749, 0.9493], ["H", "2i", 0.1656, 0.7865, 0.1547], ["H", "2i", 0.2235, 0.2081, 0.3328], ["H", "2i", 0.235, 0.5335, 0.5979], ["H", "2i", 0.2354, 0.2623, 0.0655], ["H", "2i", 0.2473, 0.9137, 0.234], ["H", "2i", 0.2801, 0.5168, 0.8514], ["H", "2i", 0.3003, 0.4308, 0.3853], ["H", "2i", 0.3512, 0.4694, 0.1977], ["H", "2i", 0.4096, 0.108, 0.5613], ["H", "2i", 0.455, 0.1633, 0.8456], ["H", "2i", 0.478, 0.6464, 0.3825], ["H", "2i", 0.4722, 0.7276, 0.0625], ["H", "2i", 0.4698, 0.6316, 0.6683], ["O", "2i", 0.3431, 0.7408, 0.9282], ["O", "2i", 0.4713, 0.9658, 0.8281], ["N", "2i", 0.4606, 0.2874, 0.84]], "relaxed_in": "r²SCAN+rVV10", "starting_structure": "a measured one from the Crystallography Open Database"}, "ground_state": {"method": "r²SCAN+rVV10", "program": "dft", "energy_above_hull_meV_per_atom": 86, "magnetic_order": "none"}, "notes_on_the_results": {"notes": ["Without the coupling, neither edge is a threefold level that lies clear of the other bands, so no split-off energy is given.", "The remaining notes are on the crystal's structure and ground state.", "Its volume ends 8% smaller than in the measured structure from which it began. The calculation leaves out thermal and zero-point expansion."]}, "run_times": {"this_property": ["r²SCAN single point, 2 runs (68 atoms): 8 s (18 k-points) and 25 s (80 k-points) on 16 vCPUs (Intel Xeon).", "r²SCAN single point with band energies, 2 runs (68 atoms, 18 k-points): 19 s (bands at 29 k-points) and 30 s (bands at 93 k-points) on 16 vCPUs (Intel Xeon).", "r²SCAN+SOC single point with band energies (68 atoms, 18 k-points, with a search for the band edges over many further k-points): 30 s on 16 vCPUs (Intel Xeon).", "Together these used 30 vCPU-minutes."]}}